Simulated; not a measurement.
{"formula": "Sc8P3Te3Se", "space_group": "R-3m", "property": "Bader charges", "method": {"name": "r²SCAN, with Bader's analysis of the density", "program": "our DFT code", "known_error": "In our tests on over 100 crystals, our DFT code's and VASP's mean charges of an element differed by 0.01 e in the median, and by about 0.3 e at most, in perchlorates, where our DFT code's match a calculation with all the electrons."}, "notes": ["Sites are numbered by element in the order of the structure's list, and are given only where an element's atoms differ by 0.05 e or more.", "A Bader charge is not an oxidation state: in a salt it's usually smaller, and in an alloy it also counts how the atoms share the space.", "Our own script averages the atoms' charges, and gives any maximum of the density on a bond between two like atoms of a non-metal or metalloid to those atoms.", "Electrons between the atoms, as in an electride, count as an atom's unless the density has a maximum there.", "The values leave out spin–orbit coupling."], "values": {"mean_charges_e": {"Sc": 1.51, "P": -2.13, "Te": -1.4, "Se": -1.49}, "charges_of_unlike_sites_e": {"Sc1": 1.62, "Sc2": 1.48}, "mean_basin_volumes_Å3": {"Sc": 13.6, "P": 29.9, "Te": 37.6, "Se": 28.9}}, "structure": {"cell": {"a": 7.731, "c": 19.702}, "sites": [["Sc", "6c", 0, 0, 0.2341], ["Sc", "18h", 0.1582, 0.8418, 0.0945], ["P", "9d", 0.5, 0, 0.5], ["Te", "9e", 0.5, 0, 0], ["Se", "3b", 0, 0, 0.5]], "relaxed_in": "r²SCAN", "starting_structure": "a calculated one from the Alexandria database"}, "ground_state": {"method": "r²SCAN", "program": "our DFT code", "energy_above_hull_meV_per_atom": 78, "magnetic_order": "none"}, "run_times": {"this_property": ["Our DFT code, r²SCAN single point with Bader charges (15 atoms, 320 k-points): 9 s on 16 vCPUs (AMD EPYC)."]}}